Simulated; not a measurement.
{"formula": "MgIrO4", "space_group": "P2_1/c", "property": "relaxed structure and formation energy", "method": {"name": "r²SCAN", "program": "Our DFT code, and our DFT code for spin–orbit coupling, in r²SCAN's locally collinear form", "known_error": "On oxides and halides in our tests, it missed measured formation enthalpies by 0.07 eV per atom and volumes by 1% on average. Its competing phases and elements may have used any of our builds. Put on one zero, their energies agreed within 0.13 meV per atom in nine of ten, but about one magnetic run in fifty ended in another state."}, "notes": ["A learned potential took the relaxation's first steps, and DFT finished it. No distortion of lower symmetry was looked for, except any that an order of spins or orbitals brings, so the crystal may be unstable against one.", "The hull is built from a list of measured and predicted phases of these elements, in the same method. Most of those were relaxed by a learned potential and then loosely by DFT, which in a few left the potential's cell as it was.", "In our tests the cohesive energies of 22 transition metals missed by 0.4 eV per atom on average, and a compound carries its elements' errors in proportion.", "A label such as O1 counts that element's sites, in the structure's order.", "The formation energy is relative to hcp Mg, fcc Ir and O₂ molecules.", "Our list of phases has no other structure of this formula, so none was compared.", "Without a U, r²SCAN can turn an insulating oxide or halide with moments into a metal.", "The magnetic orders were compared without spin–orbit coupling, which is strong on Ir, and can change which is lowest.", "r²SCAN can give a metal moments that are too large, or that the real one lacks, and can choose the wrong order."], "caution": "Some of these results are doubtful; see the notes after them.", "values": {"formation_energy_eV_per_atom": -1.456, "energy_above_hull_meV_per_atom": 53, "cohesive_energy_eV_per_atom": 4.82, "band_gap_eV": 0.0, "states_at_fermi_level_per_eV_per_atom": 0.1, "unenhanced_sommerfeld_coefficient_mJ_per_K2_per_mol_of_atoms": 0.24, "density_g_per_cm3": 7.18, "volume_Å3_per_atom": 10.82, "magnetic_order": "antiferromagnetic", "kind_of_order_is_decided_in_this_method": true, "net_moment_μB_per_formula_unit": 0.0, "formation_energy_with_spin_orbit_eV_per_atom": -1.472, "band_gap_with_spin_orbit_eV": 0.0, "states_at_fermi_level_with_spin_orbit_per_eV_per_atom": null, "dimensions_of_bonding": 3, "is_polar": false, "nearest_neighbours_Å": {"Ir–O": 1.87, "Mg–O": 2.03}, "neighbours": {"Mg": "6 O (2 at 2.03, 2 at 2.07 and 2 at 2.08 Å) [MgO₆ octahedron, angles 76 to 104°]", "Ir": "6 O (2 at 1.87 and 4 at 1.95 Å) [IrO₆ octahedron, angles 84 to 96°]", "O1": "1 Ir at 1.87 Å and 2 Mg at 2.03 and 2.07 Å", "O2": "2 Ir at 1.95 Å and 1 Mg at 2.08 Å"}, "shortest_distances_of_other_pairs_Å": {"Mg–Ir": 3.06, "Mg–Mg": 3.57, "Ir–Ir": 3.57}, "lowest_mixture_of_other_formulas": [{"formula": "MgIr2O6", "space_group": "P4_2/mnm", "share_of_atoms": 0.75, "formation_energy_eV_per_atom": -1.348, "structure_is_by_analogy": true}, {"formula": "MgO", "space_group": "Fm-3m", "share_of_atoms": 0.167, "formation_energy_eV_per_atom": -2.973, "structure_is_from": "the Materials Project"}, {"formula": "O2", "space_group": "C2/m", "share_of_atoms": 0.083, "formation_energy_eV_per_atom": -0.028, "structure_is_from": "the Materials Project"}], "energy_above_that_mixture_meV_per_atom": 53}, "structure": {"cell": {"a": 5.598, "b": 4.62, "c": 5.443, "beta": 112.76}, "sites": [["Mg", "2a", 0, 0, 0], ["Ir", "2d", 0.5, 0, 0.5], ["O", "4e", 0.1793, 0.1867, 0.3731], ["O", "4e", 0.3561, 0.7096, 0.664]], "relaxed_in": "r²SCAN", "before_relaxation": {"source": "a calculated one from the Open Quantum Materials Database", "space_group": "P2_1/c", "cell": {"a": 5.589, "b": 4.604, "c": 5.45, "beta": 112.52}, "sites": [["Mg", "2a", 0, 0, 0], ["Ir", "2d", 0.5, 0, 0.5], ["O", "4e", 0.1759, 0.1927, 0.3675], ["O", "4e", 0.3521, 0.7128, 0.6616]]}}, "notes_on_the_results": {"notes": ["The values with spin–orbit coupling rest on a further run, with no atom moved and the spins started along c. All the others leave it out. In our tests on six compounds, our DFT code and VASP differed by 0.01 eV per atom on average in the coupling's effect on the formation energy. The states vary steeply with energy near the Fermi level, so their average can be far from the density at that level itself.", "The states at the Fermi level are averaged over about 0.1 eV. Its bands overlap so little that this average may be what gives it most of them, so they and the Sommerfeld coefficient are only rough.", "Through its 6 O, Mg shares edges with 2 Ir, and corners with 4 Mg (Mg–O–Mg 121°) and 4 Ir. Through its 6 O, Ir shares edges with 2 Mg, and corners with 4 Mg and 4 Ir (Ir–O–Ir 133°).", "The relaxed crystal is itself among the listed phases, one from OQMD.", "Any gap is under 0.05 eV, as the valence and conduction bands touch or nearly do.", "With spin–orbit coupling it has no gap, as the valence and conduction bands touch. Without it there is none, as they overlap by at least 0.02 eV.", "The spins' common axis was held where it started, and another may be lower in energy.", "With spin–orbit coupling, Ir's spin density can point many ways within each atom, and r²SCAN has no unique form for that. The run with it takes the locally collinear form, which follows the spin's direction at each point. The gap and Ir's spin can depend strongly on that choice, and on the code. The projected form, which is our DFT code's default and takes only the spin along one axis, tends to give narrower gaps, and the multicollinear form wider ones. None is known to be the most accurate. We haven't tested this form's energies or densities of states against another code."]}, "run_times": {"relaxation_and_ground_state": ["The learned potential PET-MAD, first guess at the structure, which DFT may not use (12 atoms): 12 s on 4 vCPUs (AMD EPYC).", "Our DFT code, r²SCAN single point, 11 runs: from 10 s (12 atoms, 216 k-points, light settings) to 59 s (24 atoms, 108 k-points, spin-polarised, light settings) on 4 vCPUs, summing to 5.0 min.", "Our DFT code, r²SCAN single point, 4 runs (spin-polarised): from 11 s (24 atoms, 108 k-points, light settings) to 18 s (12 atoms, 720 k-points) on 16 vCPUs, summing to 56 s.", "Our DFT code, r²SCAN single point, 3 runs (spin-polarised): from 3 s (12 atoms, 672 k-points) to 5 s (24 atoms, 360 k-points) on one H100 GPU, summing to 12 s.", "Our DFT code, r²SCAN relaxation (12 atoms, 288 k-points, spin-polarised, 8 steps): 31 s on 16 vCPUs (Intel Xeon).", "Our DFT code, r²SCAN relaxation, 4 runs (spin-polarised): from 4 s (24 atoms, 144 k-points, 7 steps) to 5 s (24 atoms, 144 k-points, 6 steps) on one H100 GPU, summing to 18 s.", "Our DFT code, r²SCAN single point with band energies, 3 runs (24 atoms, 360 k-points, spin-polarised): from 38 s (bands at 258 k-points) to 59 s (bands at 37 k-points) on 16 vCPUs, summing to 2.4 min.", "Our DFT code, r²SCAN single point with band energies (24 atoms, 105 k-points, bands at 14 k-points, with the density of states on a finer mesh, spin-polarised): 2.0 min on 16 vCPUs (Intel Xeon).", "Our DFT code, r²SCAN+SOC single point with band energies (24 atoms, 105 k-points, bands at 14 k-points, with a search for the band edges over many further k-points, with the density of states on a finer mesh): 19 min on 16 vCPUs (Intel Xeon).", "Together these used 6.9 vCPU-hours and 30 s of an H100."]}}